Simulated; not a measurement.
{"formula": "K4W2OCl10", "space_group": "I4/mmm", "property": "surface energy and band edges", "of": {"face": "(1 1 4)", "terminations": ["OCl2 (out of OCl4), with Cl at 0.23 Å beneath it as cut", "2 Cl (out of OCl4), with Cl at 0.23 Å, WCl2 at 1.49 Å, 4 K at 1.67 Å, WCl2 at 1.86 Å, Cl at 3.11 Å and OCl4 at 3.32 Å beneath it as cut"]}, "method": {"name": "r²SCAN+U+rVV10 (U = 3 eV on W) on a slab, with HSE06 for the band edges that are marked so", "program": "dft", "known_error": "Magnets with a gap are untested, and on ten faces of other crystals ionisation energies were on average 0.8 eV too low in r²SCAN and 0.4 eV off in HSE06, and up to 1.7 and 1.1 too low. No slab in those tests had a U."}, "notes": ["The slab was started in the crystal's magnetic order, and no other was tried at the face.", "The moments are sizes, for each element's outermost atoms, however deep those lie. Each is within a sphere whose radius is about 0.4 of its atom's shortest bond, so a change in that bond at the face changes the value by that alone.", "The cut isn't flat, but goes round some atoms.", "The cut breaks 15.1 K–Cl (3.18 to 3.54 Å), 1.5 K–O (3.54 Å) and 0.8 W–O (1.87 Å) bonds per nm², for the two new faces together.", "The slab's two sides differ, so its energy and stress are their means, and any pair of numbers is in the order of the terminations.", "The remaining notes are on the crystal's structure and ground state.", "The magnetic orders were compared without spin–orbit coupling, which is strong on W, and can change which is lowest.", "r²SCAN+U+rVV10 can choose the wrong magnetic order, or give one to a crystal that really has none."], "caution": "Some of these results are doubtful; see the notes after them.", "structure": {"cell": {"a": 7.071, "c": 17.477}, "sites": [["K", "4c", 0, 0.5, 0], ["K", "4d", 0, 0.5, 0.25], ["W", "4e", 0, 0, 0.1072], ["O", "2a", 0, 0, 0], ["Cl", "4e", 0, 0, 0.2453], ["Cl", "16m", 0.2429, 0.2429, 0.1127]], "relaxed_in": "r²SCAN+U+rVV10 (U = 3 eV on W)", "starting_structure": "a measured one from the Crystallography Open Database", "slab": {"atoms": 102, "thickness_A": 19.7, "surface_cell": {"a": 10.0, "b": 14.19, "gamma": 110.6}}}, "values": {"mean_surface_energy_J_per_m2": 0.27, "ionisation_energy_eV": [5.96, 5.88], "electron_affinity_eV": [4.6, 4.53], "ionisation_energy_hse06_eV": [5.7, 5.63], "electron_affinity_hse06_eV": [3.89, 3.82], "mean_tensile_surface_stress_averaged_over_directions_N_per_m": 0.1, "outer_atoms_move_out_from_slab_middle_A": [{"Cl": {"least": -0.17, "greatest": -0.03}, "O": -0.14}, {"Cl": -0.09}], "moment_within_spheres_of_topmost_atoms_μB": [{"W": 0.32}, {"W": 1.79}], "their_moment_within_spheres_in_the_crystal_μB": [{"W": 0.84}, {"W": 0.84}]}, "ground_state": {"method": "r²SCAN+U+rVV10", "program": "dft", "energy_above_hull_meV_per_atom": 0, "magnetic_order": "antiferromagnetic"}, "notes_on_the_results": {"notes": ["In HSE06 the crystal and the slab may have their open shells in different states, so its band edges are less sure.", "In the slab's middle, the orbitals that have a U started from the crystal's own filling. Near its faces they went on from a thinner slab's, which had started from that too. The free atoms were slightly shaken. Some or all of the outer W ions ended in another filling than the crystal's. The outer ions' other fillings weren't searched, and one may lie lower.", "The values leave out spin–orbit coupling, which takes the crystal's gap from 1.36 to 1.18 eV, and can move both band edges.", "The slab is bare and stoichiometric. A learned potential (PET-OMat) chose its cut, and r²SCAN+U+rVV10 relaxed it from the crystal's own positions, with its middle held. A reconstruction may have been missed.", "The remaining notes are on the crystal's structure and ground state.", "The ground state's band edges weren't searched for again with spin–orbit coupling, so its gap with that may be too wide.", "The gap in r²SCAN+U+rVV10 may be too narrow, but a U on Mo or W can also open a gap in a crystal that is really a metal."]}, "run_times": {"this_property": ["The learned potential PET-OMat, first guess at the structure, which DFT may not use (34 atoms): 11 s on 4 vCPUs (AMD EPYC).", "The learned potential PET-OMat, screening and relaxations of candidate slabs, 7 runs: from 9 s (at most 96 atoms) to 8.2 min (at most 200 atoms, 8 faces) on 16 vCPUs, summing to 22 min.", "r²SCAN+U+rVV10 relaxation in a fixed cell, 5 runs (spin-polarised): from 69 s (34 atoms, 16 k-points, 6 steps) to 11 min (68 atoms, 4 k-points, cell with vacuum, 22 steps) on 16 vCPUs (AMD EPYC), summing to 26 min.", "r²SCAN+U+rVV10 single point, 13 runs (spin-polarised): from 12 s (34 atoms, 16 k-points) to 13 min (136 atoms, 4 k-points, cell with vacuum) on 16 vCPUs, summing to 45 min.", "r²SCAN+U+rVV10 single point, 2 runs (spin-polarised, cell with vacuum): 22 min (136 atoms, 24 k-points) and 29 min (170 atoms, 16 k-points) on 32 vCPUs (AMD EPYC).", "r²SCAN+U+rVV10 single point, with its SCF unconverged, 2 runs (170 atoms, 4 k-points, spin-polarised, cell with vacuum): 31 min to 3.5 h each on 32 vCPUs.", "r²SCAN+U+rVV10 single point, out of memory (170 atoms, 4 k-points, spin-polarised, cell with vacuum): 30 s on 32 vCPUs (Intel Xeon).", "r²SCAN+U+rVV10 single point with band energies, 2 runs (spin-polarised): 11 s (34 atoms, 8 k-points, bands at 1 k-point) and 6.0 min (102 atoms, 4 k-points, bands at 14 k-points, cell with vacuum) on 16 vCPUs (AMD EPYC).", "HSE06 single point with band energies (34 atoms, 8 k-points, bands at 1 k-point, spin-polarised): 34 s on 32 vCPUs (AMD EPYC).", "PBEsol+U single point, 2 runs (34 atoms, 4 k-points, spin-polarised): 10 to 13 s each on 4 vCPUs (AMD EPYC).", "PBEsol+U search for the lowest filling of the orbitals (34 atoms, 4 k-points, spin-polarised, light settings): 5.6 min on 4 vCPUs (AMD EPYC).", "HSE06 single point, 2 runs (spin-polarised): 3.4 min (34 atoms, 8 k-points) and 32 min (68 atoms, 2 k-points, cell with vacuum) on 32 vCPUs (AMD EPYC).", "Together these used 203 vCPU-hours.", "These runs were for 5 cuts of its faces together."]}}